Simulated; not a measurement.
{"formula": "BiMg2VO6", "space_group": "Cmcm", "property": "Raman spectrum", "method": {"name": "harmonic modes at Γ, from force constants, Born charges and Raman tensors by perturbation theory in r²SCAN, with Placzek's formula for a powder's areas at 532 nm and 300 K, off resonance", "program": "The DFT code, with our own scripts for the modes, their symmetries and their areas", "known_error": "In our tests on 40 insulators, half of 110 measured Raman lines were met within 1.4%, and nine in ten within 7%; the line of largest area was the one that is measured strongest in 8 of 10 crystals (whose spectra we took from memory), and no efficiency was set against a measured one."}, "notes": ["Strongest means of largest area. Widths aren't calculated, and a narrow line may stand taller.", "A mode whose frequency is imaginary or zero has no Raman strength.", "Only a few kinds of bond are examined in naming a mode's motion, so it may also stretch others.", "A negative frequency is an imaginary one.", "Wavevectors q are in the reciprocal axes of the conventional cell. After ≡ comes the shortest equivalent one.", "The vibrations are calculated without spin–orbit coupling, which can shift them with such heavy atoms.", "The remaining notes are on the crystal's structure and ground state.", "With spin–orbit coupling a gap in r²SCAN is usually too narrow, so it needn't be nearer the real one than the gap without."], "caution": "Some of these results are doubtful; see the notes after them.", "structure": {"cell": {"a": 7.909, "b": 12.312, "c": 5.448}, "sites": [["Bi", "4c", 0, 0.0921, 0.25], ["Mg", "8g", 0.1918, 0.4114, 0.25], ["V", "4c", 0, 0.6981, 0.25], ["O", "8e", 0.1693, 0, 0], ["O", "8f", 0, 0.3838, 0.0084], ["O", "8g", 0.1744, 0.7761, 0.25]], "relaxed_in": "r²SCAN", "starting_structure": "a calculated one from the Materials Project"}, "values": {"lines_allowed_by_symmetry": 30, "strongest_line_cm-1": 145, "strongest_line_percent_of_area": 20, "strongest_line_efficiency_1e-9_per_cm_per_sr": 180, "total_efficiency_1e-9_per_cm_per_sr": 900, "lines": [{"frequency_cm-1": -26, "symmetry": "B1g", "area_percent_of_strongest": null, "kinetic_energy_and_motion": "O 72%"}, {"frequency_cm-1": 88, "symmetry": "B1g", "area_percent_of_strongest": 44, "kinetic_energy_and_motion": "Bi 78%, O 17%"}, {"frequency_cm-1": 101, "symmetry": "B3g", "area_percent_of_strongest": 31, "kinetic_energy_and_motion": "O 47%, V 19%, Bi 19%"}, {"frequency_cm-1": 134, "symmetry": "B2g", "area_percent_of_strongest": "<1", "kinetic_energy_and_motion": "O 60%, Mg 40%"}, {"frequency_cm-1": 145, "symmetry": "Ag", "area_percent_of_strongest": 100, "kinetic_energy_and_motion": "Bi 95%"}, {"frequency_cm-1": 147, "symmetry": "B3g", "area_percent_of_strongest": 12, "kinetic_energy_and_motion": "Bi 68%, O 31%"}, {"frequency_cm-1": 162, "symmetry": "B1g", "area_percent_of_strongest": 4, "kinetic_energy_and_motion": "V 34%, Mg 30%, O 28%"}, {"frequency_cm-1": 177, "symmetry": "B3g", "area_percent_of_strongest": "<1", "kinetic_energy_and_motion": "O 65%, V 25%"}, {"frequency_cm-1": 185, "symmetry": "Ag", "area_percent_of_strongest": 9, "kinetic_energy_and_motion": "V 41%, O 41%, Mg 17%; shifts VO₄ groups"}, {"frequency_cm-1": 250, "symmetry": "B1g", "area_percent_of_strongest": 4, "kinetic_energy_and_motion": "Mg 70%, O 30%"}, {"frequency_cm-1": 253, "symmetry": "B2g", "area_percent_of_strongest": 9, "kinetic_energy_and_motion": "O 89%"}, {"frequency_cm-1": 295, "symmetry": "Ag", "area_percent_of_strongest": 30, "kinetic_energy_and_motion": "O 49%, Mg 44%"}, {"frequency_cm-1": 343, "symmetry": "B3g", "area_percent_of_strongest": 10, "kinetic_energy_and_motion": "O 58%, Mg 36%"}, {"frequency_cm-1": 348, "symmetry": "B2g", "area_percent_of_strongest": 7, "kinetic_energy_and_motion": "O 78%, Mg 22%; stretches Mg–O"}, {"frequency_cm-1": 354, "symmetry": "Ag", "area_percent_of_strongest": 30, "kinetic_energy_and_motion": "O 72%, Mg 18%; bends VO₄ groups"}, {"frequency_cm-1": 359, "symmetry": "B1g", "area_percent_of_strongest": 2, "kinetic_energy_and_motion": "O 64%, V 19%, Mg 16%"}, {"frequency_cm-1": 385, "symmetry": "B1g", "area_percent_of_strongest": "<1", "kinetic_energy_and_motion": "O 56%, Mg 43%; stretches Mg–O"}, {"frequency_cm-1": 389, "symmetry": "B2g", "area_percent_of_strongest": 4, "kinetic_energy_and_motion": "O 86%"}, {"frequency_cm-1": 390, "symmetry": "B3g", "area_percent_of_strongest": 12, "kinetic_energy_and_motion": "Mg 47%, O 37%; stretches Mg–O"}, {"frequency_cm-1": 399, "symmetry": "Ag", "area_percent_of_strongest": 10, "kinetic_energy_and_motion": "Mg 69%, O 28%"}, {"frequency_cm-1": 445, "symmetry": "Ag", "area_percent_of_strongest": 9, "kinetic_energy_and_motion": "O 52%, Mg 35%; stretches Mg–O"}, {"frequency_cm-1": 450, "symmetry": "B2g", "area_percent_of_strongest": 13, "kinetic_energy_and_motion": "O 87%; stretches Mg–O"}, {"frequency_cm-1": 479, "symmetry": "B3g", "area_percent_of_strongest": 6, "kinetic_energy_and_motion": "O 97%"}, {"frequency_cm-1": 483, "symmetry": "B1g", "area_percent_of_strongest": "<1", "kinetic_energy_and_motion": "O 70%, Mg 24%; bends VO₄ groups"}, {"frequency_cm-1": 538, "symmetry": "B1g", "area_percent_of_strongest": "<1", "kinetic_energy_and_motion": "O 93%; stretches Mg–O"}, {"frequency_cm-1": 550, "symmetry": "Ag", "area_percent_of_strongest": 50, "kinetic_energy_and_motion": "O 86%; stretches Mg–O"}, {"frequency_cm-1": 791, "symmetry": "B3g", "area_percent_of_strongest": 3, "kinetic_energy_and_motion": "O 66%, V 34%; stretches V–O antisymmetrically"}, {"frequency_cm-1": 874, "symmetry": "Ag", "area_percent_of_strongest": 45, "kinetic_energy_and_motion": "O 80%, V 19%; stretches V–O"}, {"frequency_cm-1": 929, "symmetry": "B1g", "area_percent_of_strongest": "<1", "kinetic_energy_and_motion": "O 71%, V 29%; stretches V–O antisymmetrically"}, {"frequency_cm-1": 936, "symmetry": "Ag", "area_percent_of_strongest": 62, "kinetic_energy_and_motion": "O 90%; stretches V–O"}], "optical_modes_by_where_symmetry_allows_them": {"Raman": "9Ag + 9B1g + 5B2g + 7B3g", "infrared": "7B1u + 9B2u + 7B3u", "neither Raman nor infrared": "4Au"}, "mean_electronic_permittivity": 3.73}, "ground_state": {"method": "r²SCAN", "program": "dft", "energy_above_hull_meV_per_atom": 6, "magnetic_order": "none"}, "notes_on_the_results": {"notes": ["In the vibration at 145 cm⁻¹, with the largest move of an atom taken as 0.1 Å, the first-order changes of length include −0.01 to +0.02 Å for Mg–O (1.97 to 2.06 Å long) and +0.03 Å for Bi–O (2.22 Å long).", "For the three strongest lines, the sites with at least 15% of the kinetic energy are: Bi (95%) in the Ag line at 145 cm⁻¹; O3 (83%) in the Ag line at 936 cm⁻¹; O1 (82%) in the Ag line at 550 cm⁻¹. An element's sites are numbered in the structure's order.", "The lowest frequency is too near zero to tell whether the crystal would distort, since for such a vibration a real one under 29 cm⁻¹ can't be told from an imaginary one.", "Its harmonic spectrum, by frozen waves, has a mode of 42i cm⁻¹ at the zone-boundary point q = (1, 0, 0) ≡ (0, 1, 0), so the crystal may distort at 0 K, and all of this is for the undistorted structure.", "The remaining notes are on the crystal's structure and ground state.", "Without spin–orbit coupling, a wide gap in r²SCAN of an oxide of Bi is typically within about 10% of the measured edge of absorption."]}, "run_times": {"this_property": ["r²SCAN DFPT Γ-point phonons, permittivity and Born charges with their ground state (20 atoms, 48 k-points, further k-points of its own for the field's response): 43 s on 16 vCPUs (AMD EPYC).", "r²SCAN DFPT Raman tensors and χ⁽²⁾ with their ground state (20 atoms, 3×3×3 k-mesh, 36-point k-mesh for the density and further k-points of its own for the field's response): 98 s on 16 vCPUs (AMD EPYC).", "Together these used 38 vCPU-minutes."]}}